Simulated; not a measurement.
{"formula": "TaCoRhPd", "space_group": "Pmmm", "property": "orbital make-up of the electronic states", "method": {"name": "r²SCAN, with Löwdin's projections of the states", "program": "our DFT code", "known_error": "In our tests on 61 crystals, our DFT code and VASP agreed within 0.05 eV on a centre and 1 point on a share nine times in ten, but another choice of orbitals often changes a share by 10 to 60% of itself, and typically moves a centre by 0.1 eV, or by 0.3 for an early metal's d and 0.7 for a metal's p."}, "notes": ["Our DFT code projects the states on free atoms' orbitals, made orthogonal by Löwdin's method, and our own script averages over energy, so counts and shares are approximate.", "A shell's centre is the mean energy of the middle 80% of its filled states, over all its element's atoms, and its marks are the means around their 10% and 90% points. Its count includes its share of the bonds, so a formally empty shell has one too.", "Energies are from the Fermi level, and states are counted down to −12 eV, or −17 for Ta 5d. A shell may have gaps between its marks, so its centre is a mean and needn't be a level. Weight in a distant band can pull a mark far out, and the centre too.", "Densities of states are of both spins, and are converged to about 5%, except beside narrow peaks and in dips. Those at the Fermi level are averaged over about 0.1 eV, so beside a steep edge they take in its tail.", "The rest of the states lies in shells that aren't named, such as most elements' outer s, or in no orbital, as between the atoms. Most metals' empty p shells aren't projected on, so their neighbours' counts and shares take in part of that weight.", "These states are calculated without spin–orbit coupling, which would split Ta 5d.", "The remaining notes are on the crystal's structure and ground state.", "r²SCAN puts the magnetic metals Cr, Fe and Co too low in energy beside many of their compounds, so one that has been made can seem unstable, most of all where that element is among its competing phases.", "r²SCAN can give a metal moments that are too large, or that the real one lacks, and can choose the wrong order."], "structure": {"cell": {"a": 3.743, "b": 3.822, "c": 3.918}, "sites": [["Ta", "1a", 0, 0, 0], ["Co", "1d", 0.5, 0, 0.5], ["Rh", "1f", 0.5, 0.5, 0], ["Pd", "1g", 0, 0.5, 0.5]], "relaxed_in": "r²SCAN", "starting_structure": "a calculated one from the Alexandria database"}, "values": {"filled_shells": {"Ta 5d": {"electrons_per_atom": 3.8, "centre_eV": -3.46, "lower_mark_eV": -5.8, "upper_mark_eV": -0.9}, "Co 3d": {"electrons_per_atom": 7.8, "centre_eV": -2.17, "lower_mark_eV": -4.4, "upper_mark_eV": -0.7}, "Rh 4d": {"electrons_per_atom": 8.3, "centre_eV": -3.27, "lower_mark_eV": -5.5, "upper_mark_eV": -1.3}, "Pd 4d": {"electrons_per_atom": 9.1, "centre_eV": -4.19, "lower_mark_eV": -5.8, "upper_mark_eV": -1.9}}, "states_at_the_fermi_level_per_eV_per_atom": 0.36, "mean_states_per_eV_per_atom_in_ranges_from_the_fermi_level": {"−1.5 to 0 eV": 0.89, "−0.3 to 0 eV": 0.27, "0 to 0.3 eV": 0.35, "0 to 1.5 eV": 0.8}, "shares_at_the_fermi_level_percent": {"Co 3d": 37, "Ta 5d": 24, "Rh 4d": 17, "Pd 4d": 13, "the rest": 9}, "states_at_the_fermi_level_per_eV_per_atom_of_its_element": {"Ta 5d": 0.34, "Co 3d": 0.53, "Rh 4d": 0.24, "Pd 4d": 0.19}}, "ground_state": {"method": "r²SCAN", "program": "our DFT code", "energy_above_hull_meV_per_atom": 50, "magnetic_order": "antiferromagnetic"}, "notes_on_the_results": {"notes": ["Within 1.5 eV of the Fermi level the density of states, per eV and atom and averaged over about 0.1 eV, is highest (1.52) at +1.10 eV. Within 1.5 eV of the Fermi level it is lowest (0.23) at −0.15 eV."]}, "run_times": {"this_property": ["Our DFT code, r²SCAN single point with density of states (8 atoms, 450 k-points, 2,754-point k-mesh for the density of states, spin-polarised): 29 s on 16 vCPUs (AMD EPYC)."]}}